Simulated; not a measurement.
{"formula": "Ca2AgBiS4", "space_group": "Fmm2", "property": "orbital make-up of the electronic states", "method": {"name": "r²SCAN, with Löwdin's projections of the states", "program": "our DFT code", "known_error": "In our tests on 61 crystals, our DFT code and VASP agreed within 0.05 eV on a centre and 1 point on a share nine times in ten, but another choice of orbitals often changes a share by 10 to 60% of itself, and typically moves a centre by 0.1 eV, or by 0.3 for an early metal's d and 0.7 for a metal's p."}, "notes": ["Our DFT code projects the states on free atoms' orbitals, made orthogonal by Löwdin's method, and our own script averages over energy, so counts and shares are approximate.", "A shell's centre is the mean energy of the middle 80% of its filled states, over all its element's atoms, and its marks are the means around their 10% and 90% points. Its count includes its share of the bonds, so a formally empty shell has one too.", "Energies are from the valence-band top, and states are counted down to −12 eV, or −17 for Bi 6s, Bi 6p and S 3p. A shell may have gaps between its marks, so its centre is a mean and needn't be a level. Weight in a distant band can pull a mark far out, and the centre too.", "The shares of the highest filled and the lowest empty state are means over any states that are degenerate with them. Those within 0.3 eV can differ, since a flatter band nearby can outweigh that state.", "The rest of the states lies in shells that aren't named, such as most elements' outer s, or in no orbital, as between the atoms. Most metals' empty p shells aren't projected on, so their neighbours' counts and shares take in part of that weight.", "The empty d shell of Ca is projected on for the shares, and not for the counts.", "The d shell of Ca is wide enough to take in part of the neighbours' states, so its weight in the filled states can be too high.", "These states are calculated without spin–orbit coupling, which would split Bi 6p, and could mix or swap the make-up of the band edges.", "The remaining notes are on the crystal's structure and ground state.", "The ground state's two gaps alone don't show whether spin–orbit coupling has inverted the bands.", "r²SCAN puts Cu's and Ag's filled d levels too high, so such a compound's gap is typically 0.6 to 1.1 eV too narrow, and can close.", "With spin–orbit coupling a gap in r²SCAN is usually too narrow, unless the bands are inverted, so it needn't be nearer the real one than the gap without."], "structure": {"cell": {"a": 8.003, "b": 11.466, "c": 8.03}, "sites": [["Ag", "4a", 0, 0, 0], ["Ca", "8b", 0.25, 0.25, 0.2178], ["Bi", "4a", 0, 0, 0.4846], ["S", "8c", 0, 0.2459, 0.4687], ["S", "8d", 0.2394, 0, 0.7117]], "relaxed_in": "r²SCAN", "starting_structure": "a calculated one from the Alexandria database"}, "values": {"filled_shells": {"Ag 4d": {"electrons_per_atom": 9.9, "centre_eV": -3.18, "lower_mark_eV": -4.2, "upper_mark_eV": -1.7}, "Bi 6s": {"electrons_per_atom": 1.9, "centre_eV": -10.69, "lower_mark_eV": -14.0, "upper_mark_eV": -3.9}, "Bi 6p": {"electrons_per_atom": 2.2, "centre_eV": null, "lower_mark_eV": null, "upper_mark_eV": -1.9}, "S 3p": {"electrons_per_atom": 5.1, "centre_eV": -2.74, "lower_mark_eV": -4.6, "upper_mark_eV": -1.3}}, "shares_within_0.3_eV_of_the_valence_band_top_percent": {"S 3p": 64, "Ag 4d": 26, "Bi 6p": 4, "Ca 3d": 2, "Bi 6s": 2, "the rest": 3}, "shares_within_0.3_eV_of_the_conduction_band_bottom_percent": {"Bi 6p": 66, "S 3p": 15, "Ag 4d": 2, "Bi 6s": 2, "Ca 3d": 1, "the rest": 15}, "shares_of_the_highest_filled_state_percent": {"S 3p": 64, "Ag 4d": 27, "Bi 6p": 5, "Ca 3d": 2, "the rest": 2}, "shares_of_the_lowest_empty_state_percent": {"Bi 6p": 62, "S 3p": 14, "Bi 6s": 4, "Ca 3d": 2, "Ag 4d": 2, "the rest": 16}}, "ground_state": {"method": "r²SCAN", "program": "our DFT code", "energy_above_hull_meV_per_atom": 13, "magnetic_order": "none"}, "notes_on_the_results": {"notes": ["Part of Bi 6p lies far down, among the s bands, which pull its lower mark down to −12.6 eV, and can pull its centre too, which comes out at −5.00 eV, so neither is given as a value."]}, "run_times": {"this_property": ["Our DFT code, r²SCAN single point with density of states, 2 runs (8 atoms, 6×6×6 k-mesh, 11×11×11 k-mesh for the density of states): 20 to 21 s each on 16 vCPUs (AMD EPYC).", "Of these, the runs added for the analysis of the shells (methods run: r²SCAN) used 5.3 vCPU-minutes.", "Of these, the runs added for the analysis of the band edges (methods run: r²SCAN) used 5.6 vCPU-minutes.", "A calculation may also rest on runs that weren't added for it."]}}